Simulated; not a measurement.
{"fragment": "MoCl4", "formula": "MoCl4", "covered_by": "Cl*, 9 in the cell, or 8.0 a nm²", "face": "Mo(110)", "about": "Part of a network of reactions for the thermal atomic layer deposition of Mo on itself. The slab was cut from the crystal at rev-vdW-DF2's lattice (a = 3.149 Å), and is 6.7 Å thick, with its lowest 50% of atoms held. In rev-vdW-DF2's tests of this slab with Cl, CO and an adatom, a finer k-mesh than the energies' moved an energy of adsorption by up to 0.03 eV (1.5%), a wider cell (where the site was the same) by 0.02 eV (0.8%), and more held layers by 0.02 eV (0.9%), where the percentages are of those energies' mean size. ", "method": "Plane-wave PAW DFT in our DFT code. rev-vdW-DF2 made the structures and vibrations, from starts that learned potentials proposed, and r²SCAN+rVV10, optB88-vdW and RPBE are single points on those structures. optB88-vdW is close kin to rev-vdW-DF2, so their agreement shows little. RPBE has no dispersion, so it binds large fragments too weakly, to the slab and to each other. A star marks what is adsorbed. Energies are electronic, with no zero-point energy unless they say so. PET-MAD ran with D3 dispersion. The slab is Mo64, with its lowest 32 atoms held, in a cell of 1.12 nm² by 27.5 Å, with a dipole correction. Its k-mesh is 2×2 shifted for structures and 3×3 for energies, which are extrapolated from a Gaussian smearing of 0.2 eV. Each energy had a search for lower electronic states. rev-vdW-DF2's also tested for a magnet, and the other methods have spin only where it found one. In a bond or a structure the slab's atoms are marked (s) and the layer's (l), and z is from the slab's highest atom under the layer alone. Atoms count as bonded within 1.22 times the sum of their covalent radii plus 0.1 Å, and hollows of different stacking aren't told apart. Wavenumbers are with the slab held still, so by the reduced mass the stretch of a bond to one of its atoms is too low, by up to about half where that atom is much the lighter. The layer is held still too, so the stretch of a heavy atom's bond to one of its light atoms can be several times too low. The layer's copies are spectators, and whatever the equation names is added to them. Every structure has that same count, which stay whole on the slab but are arranged anew, and its energy is taken against the layer alone, as its own search arranged it, which needn't be the lowest way. What is added can squeeze the spectators into the rest of a small cell, which can cost more than on a wide face at this coverage. Only a metal atom that is added, bare or in a complex, may bond to spectators, and not if one of its ligands is their like. Any other bond to one counts as another species, and so as another step. Whether such a layer would form, or last at a process's temperature, isn't tested here.", "the_layer_alone_in_rev-vdW-DF2": {"copies_by_their_bonds": {"Cl to 3 Mo": 8, "Cl to 4 Mo": 1}}, "known_errors": ["Against 9 binding energies of H, O and small molecules on Ru, Rh and Ir, derived from measurements, the mean absolute error was 0.33 eV (29% of the mean size) in rev-vdW-DF2, 0.49 (43%) in r²SCAN+rVV10, 0.33 (29%) in optB88-vdW and 0.29 (25%) in RPBE. In rev-vdW-DF2, all of them were too strong. RPBE's error is mostly that of NH₃ and two alkanes, which it binds too weakly or not at all. In rev-vdW-DF2, 7 differences between them of over 0.2 eV (0.61 on average) were 25% off, and 100% had the right sign. So rev-vdW-DF2 missed our pass mark (0.2 eV and 25%, with differences under 50% off and 85% right in sign). Trends between faces are barely tested. No measured case had a halogen, a precursor or a large ligand, or was on Mo or a compound.", "In all 26 whole reactions that were checked against tabulated enthalpies (of metal halides, carbonyls and RuO₄), all four methods put the way from the gaseous precursor to the film too far uphill, by a mean 1.6 to 1.9 eV a molecule (47% to 57% of the mean size). Their spread doesn't show this error, and how it's shared among the steps is unknown.", "That check is of clean faces. Among spectators only two values were checked, water's binding among O on Ru and CO's barrier to burning among O on Rh (with 0.44 of a layer, against the measured 0.5), and the mean absolute error was 0.18 eV (20% of the mean size) in rev-vdW-DF2, 0.33 (37%) in r²SCAN+rVV10, 0.18 (21%) in optB88-vdW and 0.27 (30%) in RPBE. These are too few for a pass.", "A lower arrangement may exist. A fragment that is no step's reactant has seldom had such a start.", "Of 161 random states and tops on covered faces, a search twice as long from another seed found one lower by over 0.1 eV for 29 (18%), by 1.12 eV at most, and only a higher one for 25. It found one for 1 of the 2 that had none.", "In 14 random cases with no spin in the narrower cells, VASP's r²SCAN+rVV10 gave the saddles' heights over their two ends within 0.008 eV of this program's on average (1.0% of their mean size), and 0.04 eV at worst."], "search": "The learned potential PET-MAD relaxed 56 starts, and then 32 changes to the lowest. The starts brought the free molecule down onto the layer or into a hole in it, or took its poses from the clean face, so a lower form may lie behind a barrier. Some were set aside, as it bonded to a spectator (19 starts). Another learned potential relaxed the lowest again. DFT relaxed 6 of the proposed structures.", "reaction": "MoCl4(g) → MoCl4*", "its_energy_eV": {"covered": {"rev-vdW-DF2": -0.78, "r²SCAN+rVV10": -0.53, "optB88-vdW": -0.49, "RPBE": 2.38, "range": "3.16 eV, 302% of their mean size (0.29 eV without RPBE)", "signs": "differ, but only by RPBE's"}, "clean": {"rev-vdW-DF2": -5.74, "r²SCAN+rVV10": -5.91, "optB88-vdW": -5.64, "RPBE": -3.59}}, "rise_from_the_clean_face_eV": {"rev-vdW-DF2": 4.96, "r²SCAN+rVV10": 5.38, "optB88-vdW": 5.15, "RPBE": 5.97, "range": "1.01 eV, 19% of their mean size (0.42 eV without RPBE)", "signs": "agree"}, "in_rev-vdW-DF2": {"bonded": "Mo to 4 Mo; Cl to 1 Mo (×3)", "bonded_on_the_clean_face": "Mo to 4 Mo; Cl to 1 Mo (×2); Cl to 3 Mo (×2)", "bonds_to_the_slab_Å": {"Mo1–Mo(s)": [2.49, 2.99, 3.02, 3.07], "Cl3–Mo(s)": [2.51], "Cl4–Mo(s)": [2.57], "Cl5–Mo(s)": [2.48]}, "own_bonds_Å": {"Mo1–Cl2": 2.32, "Mo1–Cl3": 2.36, "Mo1–Cl4": 2.39, "Mo1–Cl5": 2.41}, "bader_charge_e": -1.01, "bader_charges_e": {"Mo1": 1.05, "Cl2": -0.51, "Cl3": -0.51, "Cl4": -0.53, "Cl5": -0.52}, "work_function_eV": {"the_layer_alone": 4.59, "with_it": 5.1}, "wavenumbers_cm-1": "80 93 101 119 137 155 174 187 202 221 235 282 308 352 364", "to_the_nearest_spectators_Å": ["Cl3–Cl(l) 2.78", "Cl5–Cl(l) 2.89", "Cl4–Cl(l) 3.07"], "structure_Å": "Mo1 0.00 0.00 1.94; Cl2 -1.26 -1.20 3.48; Cl3 -1.49 1.80 2.30; Cl4 1.61 -1.72 2.32; Cl5 1.46 1.89 2.25; Mo(s) 2.06 -0.85 -0.06; Mo(s) 1.26 1.76 -0.23; Mo(s) -0.56 -0.85 -0.33; Mo(s) -1.32 1.67 -0.20; Cl(l) -3.66 3.36 1.52; Cl(l) 3.73 0.26 1.50; Cl(l) 4.49 -2.55 1.64"}, "doubts": ["Some of these results are doubtful; see the notes after them."], "notes_on_the_results": {"doubts": ["In rev-vdW-DF2 4 of 6 starts of MoCl4* didn't stay as they were. The lowest of those bonded to a spectator, or changed or pushed off one, 0.40 eV below the given state, which may be short-lived.", "In rev-vdW-DF2 4 of 5 starts of MoCl4* on the clean face didn't stay as they were. The lowest of those became MoCl2* + 2 Cl*, 0.98 eV below the given state, which may be short-lived.", "On PET-MAD 63 of 64 starts of MoCl4* on the clean face broke up, so it may split as it lands. Its state is only the lowest that stayed whole."]}, "run_times": ["a search for a fragment's layers with the learned potential PET-MAD (80 atoms): 1,005 s on 16 vCPUs (AMD EPYC).", "anneals by molecular dynamics, and relaxations with a learned potential, and not DFT (73 atoms): 76 s on one shared H100.", "relaxations with a learned potential, and not DFT, 2 runs (73 to 78 atoms): 2 s each on one shared H100.", "rev-vdW-DF2 relaxation of a slab in our DFT code, 11 runs (73 to 78 atoms): 45 to 2,583 s each on 16 vCPUs (AMD EPYC, Intel Xeon).", "rev-vdW-DF2 single point on a slab in our DFT code, with a search for lower electronic states, 4 runs (73 to 78 atoms): 24 to 1,205 s each on 16 vCPUs (AMD EPYC, Intel Xeon).", "a search for a fragment's poses with the learned potential PET-MAD (69 atoms): 373 s on 16 vCPUs (AMD EPYC).", "a search for a fragment's poses among spectators with the learned potential PET-MAD (78 atoms): 352 s on 16 vCPUs (AMD EPYC).", "r²SCAN+rVV10 single point on a slab in our DFT code, with a search for lower electronic states, 2 runs (73 to 78 atoms): 129 to 536 s each on 16 vCPUs (AMD EPYC, Intel Xeon).", "optB88-vdW single point on a slab in our DFT code, with a search for lower electronic states, 2 runs (73 to 78 atoms): 62 to 70 s each on 16 vCPUs (AMD EPYC).", "RPBE single point on a slab in our DFT code, with a search for lower electronic states, 2 runs (73 to 78 atoms): 37 to 102 s each on 16 vCPUs (AMD EPYC).", "rev-vdW-DF2 force constants of an adsorbate by finite differences in our DFT code (78 atoms): 543 s on 16 vCPUs (AMD EPYC).", "rev-vdW-DF2 relaxation with a molecule's height held in our DFT code, with the learned potential PET-MAD choosing the steps (78 atoms): 468 s on 16 vCPUs (AMD EPYC)."]}